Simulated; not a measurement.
{"formula": "Mg3Pd4Sn", "space_group": "I4/mmm", "property": "Bader charges", "method": {"name": "r²SCAN, with Bader's analysis of the density", "program": "our DFT code", "known_error": "In our tests on over 100 crystals, our DFT code's and VASP's mean charges of an element differed by 0.01 e in the median, and by about 0.3 e at most, in perchlorates, where our DFT code's match a calculation with all the electrons."}, "notes": ["A Bader charge is not an oxidation state: in a salt it's usually smaller, and in an alloy it also counts how the atoms share the space.", "Our own script averages the atoms' charges, and gives any maximum of the density on a bond between two like atoms of a non-metal or metalloid to those atoms.", "Electrons between the atoms, as in an electride, count as an atom's unless the density has a maximum there.", "The values leave out spin–orbit coupling."], "structure": {"cell": {"a": 4.507, "c": 12.802}, "sites": [["Mg", "2a", 0, 0, 0], ["Mg", "4e", 0, 0, 0.2489], ["Pd", "8g", 0, 0.5, 0.1251], ["Sn", "2b", 0, 0, 0.5]], "relaxed_in": "r²SCAN", "starting_structure": "a calculated one from the Alexandria database"}, "values": {"mean_charges_e": {"Mg": 1.6, "Pd": -1.29, "Sn": 0.37}, "mean_basin_volumes_Å3": {"Mg": 5.6, "Pd": 23.7, "Sn": 18.4}}, "ground_state": {"method": "r²SCAN", "program": "our DFT code", "energy_above_hull_meV_per_atom": 5, "magnetic_order": "none"}, "run_times": {"this_property": ["Our DFT code, r²SCAN single point with Bader charges (8 atoms, 800 k-points): 18 s on 4 vCPUs (AMD EPYC)."]}}